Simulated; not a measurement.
{"formula": "HfO2", "space_group": "Pca2_1", "property": "a dopant's or impurity's charge states, levels and formation energy", "of": {"defect": "interstitial Li"}, "series": ["Guests between the atoms in HfO2 (Pca2_1)", "Li between the atoms in different crystals"], "results": {"r²SCAN": {"method": {"name": "r²SCAN supercell at one k-point, searched from several starting structures in PBEsol, corrected for its size, and set against HSE06's band edges, with the energies of the states that are stable or nearly so from a larger supercell of 192 atoms", "program": "VASP 6.6.1 for the supercells and the alignment of the band edges, and our DFT code for the host's permittivities, gap in HSE06 and competing phases, with our own scripts for the search, the relaxations and the size correction", "known_error": "As it's run here, against 10 measured levels of interstitials (all in Si or Ge), this method was 0.08 eV off on average, or 7% of the gap (18% at worst), where guessing mid-gap is 27% off. Any that it didn't find in the gap (2) count as at its edge. That passed our mark. The tests of the method as it's run here weren't blind: the calculation, and our rules for which values count, were refined after results on those cases had been seen, though nothing was fitted to them. Formation energies were checked only for 8 interstitial 3d metals in Si, and were 0.43 eV (16%) from measured ones on average, and mostly too low.", "formation_energies": "They are VASP's, all raised by 0.02 eV, which is our DFT code's difference from it on single points at a charge of +1, each with its own elements. That is because VASP's PAW files here are lighter."}, "values": {"host_band_gap_in_HSE06_eV": 6.08, "stable_charges": [1], "further_charges_may_be_stable": true, "transition_levels": [], "formation_energy_with_fermi_level_at_valence_band_top_eV": {"+1": -2.76}, "formation_energy_with_fermi_level_in_mid_gap_eV": 0.28, "growth_for_these_energies": {"favours_the_defect": "most", "chemical_potentials_from_elements_at_0_K_eV": {"Li": -0.53}, "in_equilibrium_with": ["solid Hf₆O (structure by analogy)", "solid Li₂HfO₃ from the Materials Project"]}}, "bader_charges": {"method": "Bader's partition of r²SCAN's density in our DFT code, on VASP's structures and spins, in units of e. They are usually much smaller than formal charges.", "by_the_cell's_charge": {"+1": {"guest": 0.86, "nearest_neighbours": [{"element": "O", "count": 5, "mean_charge": -1.4, "in_the_perfect_crystal": -1.37}]}, "−1": {"guest": 0.86, "nearest_neighbours": [{"element": "O", "count": 4, "mean_charge": -1.41, "in_the_perfect_crystal": -1.37}]}}}, "second_code": {"method": "Our DFT code repeated the stable states in r²SCAN as single points on VASP's structures and spins, with its own PAW files and its own energies of the elements. It then searched each for a lower electronic state, with the spin free and the atoms held. The structures, the band edges, any change in a larger supercell and any hydrogen-like estimate are taken from the first calculation, so those aren't checked.", "formation_energy_from_the_elements_in_mid_gap": {"VASP_eV": -0.27, "dft_eV": -0.25, "difference_as_percent": 8.0}, "search_by_charge": {"+1": "It found no state more than 0.05 eV lower.", "−1": "It found no state more than 0.05 eV lower."}}}, "HSE06": {"method": {"name": "HSE06 supercell at one k-point, with the atoms relaxed from where r²SCAN left them after a search in PBEsol, and corrected for its size, with r²SCAN's changes of energy in a larger supercell of 192 atoms", "program": "Our DFT code, after the semilocal runs in VASP 6.6.1, with our own scripts for the search, the relaxations and the size correction", "known_error": "As it's run here, against 9 measured levels of interstitials (all in Si or Ge), this method was 0.13 eV off on average, or 12% of the gap (28% at worst), where guessing mid-gap is 26% off. Any that it didn't find in the gap (2) count as at its edge. That missed our pass mark, since it lacked over a fifth of the levels. It gave no value for 1 more. The tests of the method as it's run here weren't blind: the calculation, and our rules for which values count, were refined after results on those cases had been seen, though nothing was fitted to them."}, "values": {"host_band_gap_eV": 6.09, "stable_charges": [1], "further_charges_may_be_stable": true, "transition_levels": []}}, "DD-RSH-CAM": {"method": {"name": "DD-RSH-CAM supercell at one k-point, with the atoms relaxed from where r²SCAN left them after a search in PBEsol, and corrected for its size, with r²SCAN's changes of energy in a larger supercell of 192 atoms", "program": "Our DFT code, after the semilocal runs in VASP 6.6.1, with our own scripts for the search, the relaxations and the size correction", "known_error": "As it's run here, against 9 measured levels of interstitials (all in Si or Ge), this method was 0.23 eV off on average, or 20% of the gap (54% at worst), and mostly too high, where guessing mid-gap is 26% off. Any that it didn't find in the gap (2) count as at its edge. That missed our pass mark, since it lacked over a fifth of the levels. It gave no value for 1 more. The tests of the method as it's run here weren't blind: the calculation, and our rules for which values count, were refined after results on those cases had been seen, though nothing was fitted to them."}, "values": {"host_band_gap_eV": 7.12, "stable_charges": [1], "further_charges_may_be_stable": true, "transition_levels": []}}}, "agreement": "The functionals r²SCAN, HSE06 and DD-RSH-CAM agree that this defect can turn positive (a donor level), and that it is stable at a charge of +1. A level counts here however deep it is, and needn't dope the crystal. Further charges may be stable in each. These results aren't independent: the hybrids start from r²SCAN's structures and spins, or from each other's, and try no other charge, and r²SCAN takes HSE06's band edges.", "formation_energy_from_the_elements_in_mid_gap": {"about": "The guest comes from its element at 0 K, and any atom that it replaces returns to its own, so no compound limits their chemical potentials. The Fermi level is in the middle of HSE06's gap, and each method has its own lowest charge there. The elements have r²SCAN's structures and magnetic orders in each method, but for weak moments and moves worth under 0.05 eV, and any change that r²SCAN found in a larger supercell is added in each. Unless it's noted otherwise, the r²SCAN and rev-vdW-DF2 values are VASP's, shifted by our DFT code's difference from it on single points in r²SCAN. The HSE06 value comes from the same code and supercells as its levels, with no dispersion forces. The rev-vdW-DF2 value comes from single points in VASP on r²SCAN's structures and spins, at each charge within 0.5 eV of the lowest in r²SCAN. HSE06's and rev-vdW-DF2's formation energies haven't been checked against measurements.", "r²SCAN": {"program": "VASP, shifted towards our DFT code", "charge": 1, "energy_eV": -0.25}, "HSE06": {"program": "our DFT code", "charge": 1, "energy_eV": -0.27, "by_charge_with_fermi_level_at_valence_band_top_eV": {"+1": -3.31}}, "rev-vdW-DF2": {"program": "VASP, shifted towards our DFT code", "charge": 1, "energy_eV": -0.16}, "agreement": {"on_the_sign": "they agree", "spread_eV": 0.11, "spread_as_percent_of_the_mean_size": 49}}, "explaining_quantities": {"about": "These are for the first supercell, and the charges that came out stable, except those whose energy is only an estimate. Each functional relaxes from the last one's structure, and stops once it's predicted to gain under 8 meV more (16 in r²SCAN, after its first step), so distances may be a few hundredths of an Å off its own minimum, or still the last one's. One k-point can split bonds that should be equal, by as much as 6% for a soft centre in a narrow gap, and so a splitting of that size doesn't show a real distortion. A guest's move off its site may be false too. Orbitals are Kohn–Sham ones at the supercell's one k-point, which misses the band edges, and count from that functional's own valence-band top with no correction for the cell's charge, so they aren't transition levels. The nearest atoms needn't all be bonded.", "host_band_edges_on_r²SCAN's_structure_with_the_mean_potentials_aligned": {"r²SCAN": {"valence_band_top_eV": 0.0, "conduction_band_bottom_eV": 4.9}, "HSE06": {"valence_band_top_eV": -0.73, "conduction_band_bottom_eV": 5.36}}, "host_static_permittivity_in_r²SCAN_principal_values": [19.2, 22.0, 23.7], "r²SCAN": {"moments_and_shares": "within VASP's atomic spheres", "by_charge": {"+1": {"no_atom_moved_in_this_functional": true, "nearest_atoms_Å": {"O": [1.77, 1.92, 1.95, 2.0, 2.06]}, "largest_move_of_a_host_atom_Å": 0.2, "the_cell's_moment_μB": 0, "highest_filled_orbital": {"eV": -0.12, "percent_on_the_guest": 0}, "lowest_empty_orbital": {"eV": 4.89, "percent_on_the_guest": 1}}, "-1": {"is_settled": false, "nearest_atoms_Å": {"O": [1.8, 1.86, 1.86, 1.89]}, "largest_move_of_a_host_atom_Å": 0.6, "the_cell's_moment_μB": 0, "highest_filled_orbital": {"eV": 3.43, "percent_on_the_guest": 0}, "lowest_empty_orbital": {"eV": 4.89, "percent_on_the_guest": 0}}}}, "HSE06": {"moments_and_shares": "Hirshfeld's and Voronoi's, in our DFT code", "by_charge": {"+1": {"nearest_atoms_Å": {"O": [1.76, 1.91, 1.94, 2.0, 2.06]}, "largest_move_of_a_host_atom_Å": 0.2, "the_cell's_moment_μB": 0, "highest_filled_orbital": {"eV": -0.11, "percent_on_the_guest": 0}, "lowest_empty_orbital": {"eV": 6.08, "percent_on_the_guest": 2}}, "-1": {"is_settled": false, "nearest_atoms_Å": {"O": [1.8, 1.85, 1.85, 1.88]}, "largest_move_of_a_host_atom_Å": 0.62, "the_cell's_moment_μB": 0, "highest_filled_orbital": {"eV": 3.96, "percent_on_the_guest": 1}, "lowest_empty_orbital": {"eV": 6.06, "percent_on_the_guest": 0}}}}, "DD-RSH-CAM": {"moments_and_shares": "Hirshfeld's and Voronoi's, in our DFT code", "by_charge": {"+1": {"nearest_atoms_Å": {"O": [1.76, 1.91, 1.94, 1.99, 2.05]}, "largest_move_of_a_host_atom_Å": 0.2, "the_cell's_moment_μB": 0, "highest_filled_orbital": {"eV": -0.12, "percent_on_the_guest": 0}, "lowest_empty_orbital": {"eV": 7.11, "percent_on_the_guest": 2}}, "-1": {"is_settled": false, "nearest_atoms_Å": {"O": [1.8, 1.85, 1.85, 1.89]}, "largest_move_of_a_host_atom_Å": 0.61, "the_cell's_moment_μB": 0, "highest_filled_orbital": {"eV": 4.36, "percent_on_the_guest": 1}, "lowest_empty_orbital": {"eV": 7.09, "percent_on_the_guest": 0}}}}}, "structure": {"host": {"relaxed_in": "r²SCAN", "relaxed_by": "our DFT code", "cell": {"a": 5.246, "b": 5.03, "c": 5.059}, "sites": [["Hf", "4a", 0.0325, 0.2329, 0], ["O", "4a", 0.1329, 0.4299, 0.3604], ["O", "4a", 0.2322, 0.9611, 0.75]], "starting_structure": "a calculated one from the Materials Project"}, "defect_in_r²SCAN": {"supercell_vectors_Å": [[10.492, 0.0, 0.0], [5.246, -10.06, 0.0], [5.246, 0.0, -10.118]], "the_16_nearest_atoms_from_the_guest_by_charge_Å": {"+1": [["O", -1.34, 0.75, -0.88], ["O", 0.87, -1.29, 1.13], ["O", 0.58, -1.27, -1.35], ["O", 1.29, 1.31, -0.79], ["O", 0.07, 1.3, 1.59], ["Hf", 2.39, -0.34, -0.12], ["Hf", -0.45, 2.49, -0.14], ["O", -1.74, -1.63, 1.14], ["Hf", -0.79, -0.31, 2.52], ["Hf", -0.42, -2.73, -0.1], ["Hf", -0.8, -0.33, -2.69], ["O", -2.01, -1.67, -1.38], ["Hf", -3.06, -0.31, -0.1], ["O", -2.53, 0.68, 1.71], ["O", 2.78, 0.68, 1.68], ["O", 0.11, 1.35, -3.37]], "-1, not settled": [["O", -1.5, 0.74, -0.67], ["O", 0.64, -1.22, 1.25], ["O", 1.11, 1.38, -0.55], ["O", 0.26, -1.35, -1.31], ["O", -0.14, 1.4, 1.82], ["Hf", 2.48, -0.14, 0.19], ["Hf", -0.66, 2.51, 0.05], ["Hf", -0.64, -2.66, 0.06], ["Hf", -1.02, -0.3, -2.56], ["Hf", -0.97, -0.27, 2.6], ["O", -1.98, -1.62, 1.29], ["O", -2.28, -1.61, -1.23], ["Hf", -3.28, -0.29, 0.05], ["O", 2.46, 0.71, 2.09], ["O", -2.75, 0.71, 1.87], ["O", -0.08, 1.4, -3.13]]}}}, "notes": {"on all the methods": ["Charges from +1 to −1 were calculated, in a supercell of 96 atoms whose images lie 10.5 Å apart. There, at one mean-value k-point, away from Γ, VASP relaxed 46 defect structures with PBEsol, and then, with r²SCAN, the best at each charge that the defect held. A relaxation stops, often at its first step in the second functional, once it is predicted to gain under 4 meV more in the first or 8 meV in the second (16 after its first step), and that gain is counted. One that runs out of steps may have up to 50 meV left. The size correction (after Kumagai and Oba) uses a static permittivity of 19 to 24 by axis. Of the structures in PBEsol, 28 began from random places, at charges of +1, 0 and −1, and two of these came to no usable end. Where PBEsol left other forms near the best there, the lowest few were relaxed in r²SCAN too. That stage, with its finds carried to nearby charges, lowered the first supercell's own state by 0.21 eV at −1.", "At a charge of −1 the defect has more electrons than its kind usually holds. The extra electrons may be trapped on the host's atoms beside it, and no run shows whether they would be lower if trapped far away.", "Only its likeliest places and some random ones were calculated, so a lower one may have been missed.", "A guest that takes a host atom's site, and leaves that atom between the others, can count as this defect too, but the search often misses such forms. The values aren't compared with those of the two as separate defects, which may cost less.", "Only the nearest neighbours are listed, so longer bonds may be left out.", "Every value leaves out spin–orbit coupling, which in r²SCAN narrows the host's gap by 0.05 eV (1%).", "The host was relaxed with its symmetry kept. On a coarser k-mesh that both codes took, VASP's gap with the supercell's PAW files differs from our DFT code's in HSE06 by −0.092 eV (−1.5%), and in DD-RSH-CAM by −0.169 eV (−2.4%). The conduction-band bottom is set by our DFT code's gap, so depths below it from VASP's cells would change by as much against VASP's own.", "DD-RSH-CAM's share of exact exchange comes from the electronic permittivity in r²SCAN, and wasn't made self-consistent. Fitted to the screening in the random-phase approximation on r²SCAN's bands, its inverse range is 1.53 Å⁻¹.", "The search can still miss a lower structure. In 91 settled defects of a random sample, twelve further random starting structures at each charge that they held lowered the least energy at some Fermi level by over 0.1 eV in 11, in r²SCAN's first supercell. The median of those falls was 0.4 eV (17% of the gap), and the largest 1.9 eV. Counting unstable charges too, 27 of 424 states fell by over 0.1 eV. This record's values include no such further random structures.", "At a charge of −1, the stage with random starts replaced the search's earlier state, for a gain of under 0.5 eV. That earlier state didn't go on to any larger supercell or hybrid, where it could be the lower. ", "To scale any error here, 0.1 eV is 1.6% of this crystal's gap in HSE06. The tests and other runs of ours that the methods' notes cite mostly used earlier builds of the programs."], "on r²SCAN": ["Aligned by the mean electrostatic potential, HSE06's valence-band top lies 0.73 eV below r²SCAN's, and its conduction-band bottom 0.46 eV above r²SCAN's, whose gap is 4.90 eV with the supercell's settings. Unless it is said below, a deep level stays put while those edges move, so its depth changes by that edge's shift.", "With r²SCAN, VASP also relaxed the states that are stable or nearly so in a larger supercell, of 192 atoms whose images lie 14.3 Å apart, and corrected them likewise. That changed their energies by +0.01 eV at +1, +0.02 eV at 0, −0.02 eV at 0 with the electron trapped and −0.04 eV at −1. The results include those changes, while the structures and the relaxation that follows a capture are the first cell's. Any other charge takes the change of the nearest one that was repeated without a trapped carrier. Counting from the valence-band top, the first cell alone gave (+1/−1) at 5.19 eV. Not all of that is settled.", "At a charge of +1, it has 5 O at 1.77 to 2.06 Å. At a charge of −1, it has 4 O at 1.80 to 1.89 Å.", "From its element at 0 K, whatever else that would form, it costs 0.53 eV less.", "The following capture's numbers are only for information, and aren't settled, since the energy of one of its two charges isn't. At a charge of 0 the defect can capture a hole from the valence-band top, which frees 5.20 eV. The atoms then move, by 3.6 amu^½ Å in mass-weighted distance, and give 1.19 eV to phonons, so the emission peaks at 4.01 eV. Of that relaxation, 0.30 eV is the correction for the cell's size, mostly for the ions' polarisation beyond it. The motion and its forces are only those within the cell. By the forces that set off that motion, the phonons' mean energy is 57 meV, and so the Huang–Rhys factor is 21. That makes the band 0.61 eV wide at half its height in the cold, and 0.68 eV at 300 K. The two states' parabolas cross 3.4 eV up, which is the classical barrier to capture without light. Any error in HSE06's gap passes into these energies. This capture is at the level (+1/0), 5.20 eV above the valence-band top and 0.88 eV below the conduction-band bottom. That isn't among the levels above, since the state at a charge of 0 misses being stable by 0.03 eV where it comes nearest. In that state the electron traps itself. It is shared by two Hf, which close from 3.32 to 3.09 Å and hold 43% and 22% of its orbital.", "A charge more negative than 0 would be unusual for this defect, and isn't counted. Whether a charge more negative than +1 is stable isn't known, since that turns on an energy that this method can't give.", "These numbers aren't settled, and are only for information. With the Fermi level at the valence-band top, the formation energy came out at 2.44 eV at a charge of 0 and 7.57 eV at −1. Counted from the valence-band top, the runs put the level (+1/−1) at 5.17 eV.", "O₂ is taken as no richer than at 1000 K and 1 bar, and all else is at 0 K. With the Fermi level less than 2.76 eV above the valence-band top its energy is below zero, so it would form until it had pushed the Fermi level back.", "HSE06 often makes so wide a gap too narrow, by a few tenths of an eV or, in the widest, by over 2 eV, so levels may lie further from one edge or both than is given, and one just inside the true gap may be missed. The edges' error also passes into the formation energies of charged states, and of those with a shallow or localised carrier.", "The chemical potentials rest on energies at 0 K in r²SCAN, by our DFT code, of the elements, the host and any competing phases, each relaxed within its symmetry and searched for lower magnetic states in small cells. Those phases were picked from lists of known and predicted crystals by earlier calculations and learned potentials' estimates, so one may have been missed. Unmeasured cells that seem to be only the host with a little of the guest weren't counted.", "The potentials depend on a compound of which our lists have no measured structure. If it isn't really so stable, the defect would usually cost less.", "Between the charges +1 and −1 this Li's Bader charge changes by only 0.01 e, so the carriers that make that difference probably lie mostly on the host's atoms."], "on HSE06": ["Our DFT code then relaxed the perfect cell and four of the defect's structures in HSE06, on the same lattice. The perfect cell's atoms moved by up to 0.01 Å, which gained 0.01 eV, and the defect's structures were given the same moves beforehand. The valence-band top and the gap of 6.09 eV are HSE06's by our DFT code for the crystal's own cell, whose atoms were relaxed likewise, but on a k-mesh and with its symmetry kept. That widened the gap by 0.01 eV.", "The study in r²SCAN has these doubts. A charge more negative than 0 would be unusual for this defect, and isn't counted. Whether a charge more negative than +1 is stable isn't known, since that turns on an energy that this method can't give. The hybrid started only from its structures, so a level beside a charge of −1 isn't settled here either.", "At each structure's end our DFT code searched for a lower electronic state, with the net spin free. The atoms were held in that search, so it can miss a state that is lower only once they have moved. For the states that count it found none more than 0.03 eV lower.", "With r²SCAN, VASP also relaxed the states that are stable or nearly so in a larger supercell, of 192 atoms whose images lie 14.3 Å apart, and corrected them likewise. That changed their energies by +0.01 eV at +1, −0.02 eV at 0 and −0.04 eV at −1. HSE06 wasn't run in that cell, and its energies at those charges are given the same changes. Any other charge takes the change of the nearest one that was repeated without a trapped carrier. Where its own electron is spread and not trapped, that state takes the change of the one without it.", "As the Fermi level rises through the gap, the defect's charge seems to go from +1 to −1. (+1/−1) isn't settled, and came out 5.27 eV above the valence-band top and 0.82 eV below the conduction-band bottom. It takes more than one electron at once (negative U), and there the charge 0 lies 0.13 eV higher.", "Counting from the valence-band top, the study from r²SCAN's energies, in HSE06's gap of 6.08 eV on r²SCAN's structure, has (+1/−1) at 5.17 eV. Not all of that study's levels are settled.", "At a charge of +1, it has 5 O at 1.76 to 2.06 Å. At a charge of −1, it has 4 O at 1.80 to 1.88 Å.", "The defect's own relaxation in HSE06 gained 0.01 eV at +1, 0.02 eV at 0 and 0.03 eV at −1.", "The following capture's numbers are only for information, and aren't settled, since one of its two states isn't counted as stable. At a charge of −1 the defect can capture a hole from the valence-band top, which frees 5.14 eV. The atoms then move, by 5.3 amu^½ Å in mass-weighted distance, and give 1.26 eV to phonons, so the emission peaks at 3.88 eV. Of that relaxation, 0.28 eV is the correction for the cell's size, mostly for the ions' polarisation beyond it. The motion and its forces are only those within the cell. By the forces that set off that motion, the phonons' mean energy is 50 meV, and so the Huang–Rhys factor is 25. That makes the band 0.59 eV wide at half its height in the cold, and 0.68 eV at 300 K. The two states' parabolas cross 3.0 eV up, which is the classical barrier to capture without light. Any error in HSE06's gap passes into these energies. This capture is at the level (0/−1), 5.14 eV above the valence-band top and 0.95 eV below the conduction-band bottom. That isn't among the levels above, since the state at a charge of 0 misses being stable by 0.13 eV where it comes nearest. In that state, with one unpaired electron and 59% of the atoms' spin on two Hf, it has 5 O at 1.78 to 2.17 Å.", "HSE06 often makes so wide a gap too narrow, by a few tenths of an eV or, in the widest, by over 2 eV, so levels may lie further from one edge or both than is given, and one just inside the true gap may be missed."], "on DD-RSH-CAM": ["Our DFT code then relaxed the perfect cell and four of the defect's structures in DD-RSH-CAM, on the same lattice. The perfect cell's atoms moved by up to 0.01 Å, which gained 0.03 eV, and the defect's structures were given the same moves beforehand. The valence-band top and the gap of 7.12 eV are DD-RSH-CAM's by our DFT code for the crystal's own cell, whose atoms were relaxed likewise, but on a k-mesh and with its symmetry kept. That widened the gap by 0.03 eV. DD-RSH-CAM's share of exact exchange falls from 100% at short range to 21% at long range, which is the inverse of the crystal's electronic permittivity, and is half way between at 0.3 Å. Where a band edge is made of d levels whose shell isn't full, DD-RSH-CAM's gap can be far too wide: by 1 to 3 eV in the monoxides from MnO to NiO (Liu et al., 2020, J. Phys.: Condens. Matter 32, 015502). In our tests it is 0.7 eV too wide in TiO₂, whose shell is empty, and in LiCoO₂, whose cobalt has no moment, it is 6.5 eV where HSE06 gives 4.2.", "The study in r²SCAN has these doubts. A charge more negative than 0 would be unusual for this defect, and isn't counted. Whether a charge more negative than +1 is stable isn't known, since that turns on an energy that this method can't give. The hybrid started only from its structures, so a level beside a charge of −1 isn't settled here either.", "At each structure's end our DFT code searched for a lower electronic state, with the net spin free. The atoms were held in that search, so it can miss a state that is lower only once they have moved. For the states that count it found none more than 0.03 eV lower.", "With r²SCAN, VASP also relaxed the states that are stable or nearly so in a larger supercell, of 192 atoms whose images lie 14.3 Å apart, and corrected them likewise. That changed their energies by +0.01 eV at +1, −0.02 eV at 0 and −0.04 eV at −1. DD-RSH-CAM wasn't run in that cell, and its energies at those charges are given the same changes. Any other charge takes the change of the nearest one that was repeated without a trapped carrier. Where its own electron is spread and not trapped, that state takes the change of the one without it.", "As the Fermi level rises through the gap, the defect's charge seems to go from +1 to −1. (+1/−1) isn't settled, and came out 5.97 eV above the valence-band top and 1.15 eV below the conduction-band bottom. It takes more than one electron at once (negative U), and there the charge 0 lies 0.14 eV higher.", "Counting from the valence-band top, the study from r²SCAN's energies, in HSE06's gap of 6.1 eV, has (+1/−1) at 5.17 eV. That puts (+1/−1) 0.92 eV below HSE06's conduction-band bottom. Not all of that study's levels are settled.", "At a charge of +1, it has 5 O at 1.76 to 2.05 Å. At a charge of −1, it has 4 O at 1.80 to 1.89 Å.", "The defect's own relaxation in DD-RSH-CAM gained 0.02 eV at +1, 0.02 eV at 0 and 0.03 eV at −1.", "The following capture's numbers are only for information, and aren't settled, since one of its two states isn't counted as stable. At a charge of −1 the defect can capture a hole from the valence-band top, which frees 5.83 eV. The atoms then move, by 5.1 amu^½ Å in mass-weighted distance, and give 1.27 eV to phonons, so the emission peaks at 4.56 eV. Of that relaxation, 0.28 eV is the correction for the cell's size, mostly for the ions' polarisation beyond it. The motion and its forces are only those within the cell. By the forces that set off that motion, the phonons' mean energy is 52 meV, and so the Huang–Rhys factor is 24. That makes the band 0.61 eV wide at half its height in the cold, and 0.69 eV at 300 K. The two states' parabolas cross 4.1 eV up, which is the classical barrier to capture without light. Any error in DD-RSH-CAM's gap passes into these energies. This capture is at the level (0/−1), 5.83 eV above the valence-band top and 1.29 eV below the conduction-band bottom. That isn't among the levels above, since the state at a charge of 0 misses being stable by 0.14 eV where it comes nearest. In that state, with one unpaired electron and 60% of the atoms' spin on two Hf, it has 5 O at 1.78 to 2.16 Å."]}, "run_times": ["HSE06 single point, with a search for lower states, in our DFT code, 2 runs (96 to 97 atoms): 18 to 22 s each on one H200.", "HSE06 relaxation, with a search for lower states, in our DFT code, 5 runs (96 to 97 atoms): 15 to 32 s each on one H200.", "HSE06 band edges of the host in our DFT code (12 atoms): 23 s on 16 vCPUs (AMD EPYC).", "HSE06 relaxation of the host's own cell in our DFT code (12 atoms): 108 s on 8 vCPUs (Intel Xeon).", "HSE06 band edges of the host in our DFT code (12 atoms): 85 s on 8 vCPUs (Intel Xeon).", "DD-RSH-CAM single point, with a search for lower states, in our DFT code, 2 runs (96 to 97 atoms): 30 to 36 s each on one H200.", "DD-RSH-CAM relaxation, with a search for lower states, in our DFT code, 5 runs (96 to 97 atoms): 26 to 50 s each on one H200.", "DD-RSH-CAM band edges of the host in our DFT code (12 atoms): 36 s on 16 vCPUs (AMD EPYC).", "DD-RSH-CAM relaxation of the host's own cell in our DFT code (12 atoms): 129 s on 8 vCPUs (AMD EPYC).", "DD-RSH-CAM band edges of the host in our DFT code (12 atoms): 186 s on 8 vCPUs (Intel Xeon).", "HSE06 relaxation, with a search for lower states, in our DFT code (97 atoms): 3,509 s on 8 vCPUs (Intel Xeon).", "DD-RSH-CAM relaxation, with a search for lower states, in our DFT code (97 atoms): 4,675 s on 8 vCPUs (Intel Xeon).", "HSE06 single point of a reference in our DFT code (1 atoms): 10 s on 8 vCPUs (AMD EPYC).", "r²SCAN single point, with a search for lower states, in our DFT code, 3 runs (96 to 97 atoms): 78 to 241 s each on 8 vCPUs (AMD EPYC, Intel Xeon).", "r²SCAN single point of a reference in our DFT code (1 atoms): 3 s on 8 vCPUs (AMD EPYC)."]}